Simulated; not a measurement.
{"formula": "CdIn4P4S", "space_group": "R3m", "property": "refractive index and optical absorption", "method": {"name": "r²SCAN+rVV10 by independent particles, moved to HSE06's gap, without excitons, local fields, phonons or spin–orbit coupling", "program": "dft", "known_error": "In our tests on 54 crystals with direct gaps over 1.2 eV, it missed the refractive index measured below the gap by 3% on average, while Abbe numbers were about a quarter too high, and absorption near the edge was often only half the measured."}, "notes": ["The onsets share the error of HSE06's gap. In our tests on 150 semiconductors to which it gave 1 to 4 eV, HSE06 missed the measured gap by 0.3 eV on average, and was up to about 1 eV too narrow in ionic ones."], "caution": "Some of these results are doubtful; see the notes after them.", "values": {"refractive_index_at_long_wavelengths": 2.89, "electronic_permittivity": 8.38, "refractive_index_at_589_nm": 3.24, "refractive_index_at_589_nm_by_polarisation": {"across c": 3.24, "along c": 3.23}, "birefringence_at_long_wavelengths": 0.019, "birefringence_at_589_nm": 0.017, "abbe_number": null, "onset_of_direct_absorption_at_1_per_μm_eV": 1.42, "onset_above_band_gap_eV": 0.12, "onset_of_direct_absorption_at_10_per_μm_eV": 2.76, "direct_absorption_at_589_nm_per_μm": 4.7, "efficiency_of_an_ideal_solar_cell_0.5_μm_thick_by_direct_absorption_percent": 29.1}, "structure": {"cell": {"a": 4.156, "c": 51.002}, "sites": [["Cd", "3a", 0, 0, 0], ["In", "3a", 0, 0, 0.1988], ["In", "3a", 0, 0, 0.3988], ["In", "3a", 0, 0, 0.5985], ["In", "3a", 0, 0, 0.7988], ["P", "3a", 0, 0, 0.0491], ["P", "3a", 0, 0, 0.2492], ["P", "3a", 0, 0, 0.4491], ["P", "3a", 0, 0, 0.8491], ["S", "3a", 0, 0, 0.6475]], "relaxed_in": "r²SCAN+rVV10", "starting_structure": "a calculated one, made by putting other elements into a structure from the Materials Project or the Crystallography Open Database and relaxing it with the learned potential PET-OMat"}, "ground_state": {"method": "r²SCAN+rVV10", "program": "dft", "energy_above_hull_meV_per_atom": 9, "magnetic_order": "none"}, "notes_on_the_results": {"notes": ["Every transition is moved up by 0.37 eV, which makes the least direct gap 1.30 eV, as in HSE06. That is also its band gap.", "The transition across r²SCAN+rVV10's least direct gap, at Γ, is allowed: its Kane energy 2|p|²/m is 5.1 eV, as a mean over polarisations (7.7 across c and 0.00 along c). That is summed over the 2 transitions within about 0.03 eV of the lowest.", "Some polarisation reaches 1 per μm at 1.35 eV, and at 1.55 eV all of them do, a spread of 0.19 eV. By axis, it is first reached at 1.35 eV across c and 1.55 eV along c.", "Up to 8 eV, the mean ε₂, smoothed, has a peak of 17 at 5.1 eV.", "Light of 589 nm lies above the direct gap, so the index there is the real part of a complex one, which we haven't tested and which can change fast with the wavelength. The mean index rises by 0.1898 from 656 to 486 nm, for an Abbe number of 11.8, which doesn't count, since the crystal absorbs at or near those wavelengths.", "Sunlight (AM1.5G) offers 35.9 mA/cm² above the band gap of 1.30 eV, of which a film 500 nm thick on a mirror, with no reflection at its front, absorbs 31.6. With only the radiative loss of a perfect absorber with that gap, a film's efficiency would be 29.1%.", "The remaining notes are on the crystal's structure and ground state.", "At its size, the gap in r²SCAN+rVV10 is typically 20 to 40% too narrow, by our tests, and can be under half the real one."]}, "run_times": {"this_property": ["HSE06 single point (10 atoms, 100 k-points): 33 min on 16 vCPUs (AMD EPYC).", "r²SCAN+rVV10 single point with independent-particle optics, 2 runs (10 atoms, 169 k-points): 45 s (1 k-point for the optics, 16 empty bands) and 4.6 min (47 empty bands) on 4 vCPUs (Intel Xeon).", "Together these used 9.1 vCPU-hours."]}}